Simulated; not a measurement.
{"formula": "Na4Bi3VSe8", "space_group": "R-3m", "property": "Bader charges", "method": {"name": "r²SCAN+rVV10, with Bader's analysis of the density", "program": "our DFT code", "known_error": "In our tests on over 100 crystals, our DFT code's and VASP's mean charges of an element differed by 0.01 e in the median, and by about 0.3 e at most, in perchlorates, where our DFT code's match a calculation with all the electrons."}, "notes": ["A Bader charge is not an oxidation state: in a salt it's usually smaller, and in an alloy it also counts how the atoms share the space.", "Our own script averages the atoms' charges, and gives any maximum of the density on a bond between two like atoms of a non-metal or metalloid to those atoms.", "The values leave out spin–orbit coupling.", "The remaining notes are on the crystal's structure and ground state.", "Without spin–orbit coupling, the gap in r²SCAN+rVV10 of a compound of Pb, Bi or Po can be far wider than the real one, as it is in PbTe and Bi₂Te₃.", "r²SCAN+rVV10 can choose the wrong magnetic order, or give one to a crystal that really has none."], "caution": "The crystal's structure or ground state is in some doubt; see the notes after the results.", "structure": {"cell": {"a": 8.186, "c": 20.777}, "sites": [["Na", "3a", 0, 0, 0], ["Na", "9e", 0.5, 0, 0], ["Bi", "9d", 0.5, 0, 0.5], ["V", "3b", 0, 0, 0.5], ["Se", "6c", 0, 0, 0.2492], ["Se", "18h", 0.1527, 0.8473, 0.5752]], "relaxed_in": "r²SCAN+rVV10", "starting_structure": "a calculated one from the Alexandria database"}, "values": {"mean_charges_e": {"Na": 0.85, "Bi": 1.18, "V": 1.41, "Se": -1.05}, "mean_basin_volumes_Å3": {"Na": 9.7, "Bi": 23.1, "V": 11.8, "Se": 35.3}}, "ground_state": {"method": "r²SCAN+rVV10", "program": "our DFT code", "energy_above_hull_meV_per_atom": 30, "magnetic_order": "ferromagnetic", "kind_of_order_is_decided_in_this_method": false}, "notes_on_the_results": {"notes": ["The remaining notes are on the crystal's structure and ground state.", "A distortion to a lower symmetry strains the crystal by up to 0.3% and shifts atoms by up to 0.01 Å, which is averaged out in the structure that is given."]}, "run_times": {"this_property": ["Our DFT code, r²SCAN+rVV10 single point with Bader charges (32 atoms, 60 k-points, spin-polarised): 6.6 min on 16 vCPUs (Intel Xeon)."]}}